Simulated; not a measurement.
{"formula": "K2UZrO6", "space_group": "Fm-3m", "property": "refractive index and optical absorption", "method": {"name": "r²SCAN by independent particles, moved to HSE06's gap, without excitons, local fields, phonons or spin–orbit coupling", "program": "dft", "known_error": "In our tests on 54 crystals with direct gaps over 1.2 eV, it missed the refractive index measured below the gap by 3% on average, while Abbe numbers were about a quarter too high, and absorption near the edge was often only half the measured."}, "notes": ["With an empty 5f shell, the real absorption can begin far under HSE06's gap. UO₃'s begins about 1 eV under it (Wei et al., Chem. Sci. 16, 6744, 2025), and uranyl salts absorb from 2.5 eV (Skrodzki et al., Sci. Rep. 8, 11629, 2018), though our HSE06 gives UO₂F₂ a gap of 5.0 eV. If p, d or f levels of uranium form a band edge, spin–orbit coupling mixes them, which can brighten a weak or forbidden transition, though not one that parity forbids. r²SCAN misplaces the f levels of uranium, so the transitions from or to them are unreliable.", "The onsets share the error of HSE06's gap. In our three tests on gaps that end in an empty f level, HSE06 without spin–orbit coupling lay 0 to 1.1 eV above the measured optical gap.", "The remaining notes are on the crystal's structure and ground state.", "Where empty 5f levels set the gap, that in r²SCAN can be far narrower than a hybrid functional's, and we haven't tested it against measurement.", "With spin–orbit coupling a gap in r²SCAN is usually too narrow, so it needn't be nearer the real one than the gap without."], "caution": "Some of these results are doubtful; see the notes after them.", "values": {"refractive_index_at_long_wavelengths": 2.02, "electronic_permittivity": 4.1, "refractive_index_at_589_nm": 2.08, "abbe_number": 24, "onset_of_direct_absorption_at_1_per_μm_eV": 4.45, "onset_above_band_gap_eV": 0.58, "onset_of_direct_absorption_at_10_per_μm_eV": 4.52, "direct_absorption_at_589_nm_per_μm": 0, "efficiency_of_an_ideal_solar_cell_0.5_μm_thick_by_direct_absorption_percent": 0.0}, "structure": {"cell": {"a": 8.379}, "sites": [["K", "8c", 0.25, 0.25, 0.25], ["U", "4a", 0, 0, 0], ["Zr", "4b", 0.5, 0.5, 0.5], ["O", "24e", 0.249, 0, 0]], "relaxed_in": "r²SCAN", "starting_structure": "a calculated one from the Alexandria database"}, "ground_state": {"method": "r²SCAN", "program": "dft", "energy_above_hull_meV_per_atom": 0, "magnetic_order": "none"}, "notes_on_the_results": {"notes": ["Every transition is moved up by 1.54 eV, which makes the least direct gap 3.87 eV, as in HSE06. That is also its band gap.", "The transition across r²SCAN's least direct gap, at Γ, is forbidden or nearly so: its Kane energy 2|p|²/m is under 0.01 eV. The first transition at that point whose mean Kane energy is 1 eV or more lies 0.87 eV higher.", "Direct absorption that is under 1 per μm, but can still matter in a thick piece, begins at the least direct gap of 3.87 eV.", "Up to 11 eV, the mean ε₂, smoothed by 0.1 eV, has 5 peaks, of which the lowest in energy and the most prominent are 4.1 at 4.7 eV, 4.8 at 6.3 eV, 6.0 at 7.5 eV and 5.7 at 8.2 eV.", "Spin–orbit coupling, which is left out, narrows the least direct gap by 0.23 eV, and may move the onsets by as much."]}, "run_times": {"this_property": ["HSE06 single point with band energies (10 atoms, 4×4×4 k-mesh, bands at 2 k-points): 37 s on 16 vCPUs (Intel Xeon).", "r²SCAN single point with independent-particle optics (10 atoms, 5×5×5 k-mesh, 89 bands, k·p interpolation between the k-points): 36 s on 4 vCPUs (Intel Xeon).", "r²SCAN single point with independent-particle optics (10 atoms, 5×5×5 k-mesh, 1 k-point for the optics, 33 empty bands): 13 s on 4 vCPUs (Intel Xeon).", "Together these used 13 vCPU-minutes."]}}